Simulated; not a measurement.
{"formula": "FeSe2F2", "space_group": "Cmmm", "property": "band gap", "method": {"name": "HSE06, without phonons or spin–orbit coupling", "program": "dft", "known_error": "In our tests HSE06 left no gap in two magnets that are measured to have one of about 1 eV or more."}, "notes": ["The calculation keeps the crystal's symmetry, so it could miss a gap that needs orbitals or charges to order, or atoms to pair.", "The remaining notes are on the crystal's structure and ground state.", "Without a U, r²SCAN+rVV10 can turn an insulating oxide or halide with moments into a metal.", "r²SCAN+rVV10 can give a metal moments that are too large, or that the real one lacks, and can choose the wrong order."], "values": {"band_gap_eV": 0.0}, "structure": {"cell": {"a": 7.502, "b": 7.514, "c": 6.694}, "sites": [["Fe", "4e", 0.25, 0.25, 0], ["Se", "4h", 0.2348, 0, 0.5], ["Se", "4j", 0, 0.2326, 0.5], ["F", "4g", 0.1962, 0, 0], ["F", "4i", 0, 0.304, 0]], "relaxed_in": "r²SCAN+rVV10", "starting_structure": "a calculated one from the Alexandria database"}, "ground_state": {"method": "r²SCAN+rVV10", "program": "dft", "energy_above_hull_meV_per_atom": 254, "band_gap_eV": 0.0, "magnetic_order": "antiferromagnetic"}, "notes_on_the_results": {"notes": ["The remaining notes are on the crystal's structure and ground state.", "The crystal's relaxation began in space group P4/mbm with 10 atoms in the primitive cell, and didn't keep that symmetry."]}, "run_times": {"this_property": ["HSE06 single point with band energies, 2 runs (10 atoms, 72 k-points, spin-polarised): 54 s (bands at 6 k-points) and 58 s (bands at 9 k-points) on 16 vCPUs (AMD EPYC).", "PBEsol+U single point, 2 runs (10 atoms, 3×3×3 k-mesh, spin-polarised): 9 s each on 4 vCPUs (AMD EPYC).", "PBEsol+U search for the lowest filling of the orbitals (10 atoms, 3×3×3 k-mesh, spin-polarised, light settings): 26 s on 4 vCPUs (AMD EPYC).", "Together these used 33 vCPU-minutes."]}}